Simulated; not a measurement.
{"formula": "LiGaSnF6", "space_group": "P312", "property": "orbital make-up of the electronic states", "method": {"name": "r²SCAN, with Löwdin's projections of the states", "program": "our DFT code", "known_error": "In our tests on 61 crystals, our DFT code and VASP agreed within 0.05 eV on a centre and 1 point on a share nine times in ten, but another choice of orbitals often changes a share by 10 to 60% of itself, and typically moves a centre by 0.1 eV, or by 0.3 for an early metal's d and 0.7 for a metal's p."}, "notes": ["Our DFT code projects the states on free atoms' orbitals, made orthogonal by Löwdin's method, and our own script averages over energy, so counts and shares are approximate.", "A shell's centre is the mean energy of the middle 80% of its filled states, over all its element's atoms, and its marks are the means around their 10% and 90% points. Its count includes its share of the bonds, so a formally empty shell has one too.", "What a shell has below the lowest energy that is counted, as in the 2s bands of N, O and F, is left out, so its count can be short.", "Energies are from the valence-band top, and states are counted down to −12 eV, or −17 for Ga 4s and Sn 5s. A shell may have gaps between its marks, so its centre is a mean and needn't be a level. Weight in a distant band can pull a mark far out, and the centre too.", "The shares of the highest filled and the lowest empty state are means over any states that are degenerate with them. Those within 0.3 eV can differ, since a flatter band nearby can outweigh that state.", "The rest of the states lies in shells that aren't named, such as most elements' outer s, or in no orbital, as between the atoms. Most metals' empty p shells aren't projected on, so their neighbours' counts and shares take in part of that weight.", "These states are calculated without spin–orbit coupling, which would split Sn 5p.", "The remaining notes are on the crystal's structure and ground state.", "The gap of a halide in r²SCAN is typically 25 to 35% too narrow, by our tests."], "structure": {"cell": {"a": 5.148, "c": 5.148}, "sites": [["Li", "1a", 0, 0, 0], ["Ga", "1c", "1/3", "2/3", 0], ["Sn", "1f", "2/3", "1/3", 0.5], ["F", "6l", 0.043, 0.3505, 0.2082]], "relaxed_in": "r²SCAN", "starting_structure": "a calculated one from the Alexandria database"}, "values": {"filled_shells": {"Ga 4s": {"electrons_per_atom": 0.4, "centre_eV": -7.34, "lower_mark_eV": -7.7, "upper_mark_eV": -5.8}, "Ga 4p": {"electrons_per_atom": 0.6, "centre_eV": -5.3, "lower_mark_eV": -6.0, "upper_mark_eV": -3.2}, "Sn 5s": {"electrons_per_atom": 1.9, "centre_eV": -3.07, "lower_mark_eV": -7.1, "upper_mark_eV": -0.3}, "Sn 5p": {"electrons_per_atom": 0.6, "centre_eV": -4.7, "lower_mark_eV": -6.0, "upper_mark_eV": -3.7}, "F 2p": {"electrons_per_atom": 5.6, "centre_eV": -4.03, "lower_mark_eV": -6.0, "upper_mark_eV": -3.0}}, "shares_within_0.3_eV_of_the_valence_band_top_percent": {"Sn 5s": 50, "F 2p": 46, "Ga 4p": 1, "the rest": 3}, "shares_within_0.3_eV_of_the_conduction_band_bottom_percent": {"Sn 5p": 65, "Ga 4s": 11, "F 2p": 9, "Ga 4p": 1, "the rest": 14}, "shares_of_the_highest_filled_state_percent": {"Sn 5s": 50, "F 2p": 48, "the rest": 2}, "shares_of_the_lowest_empty_state_percent": {"Sn 5p": 55, "Ga 4s": 14, "F 2p": 8, "the rest": 23}}, "ground_state": {"method": "r²SCAN", "program": "our DFT code", "energy_above_hull_meV_per_atom": 23, "magnetic_order": "none"}, "run_times": {"this_property": ["Our DFT code, r²SCAN single point with density of states (9 atoms, 180 k-points, 1,859-point k-mesh for the density of states): 14 s on 16 vCPUs (Intel Xeon)."]}}